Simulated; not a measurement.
{"title": "A matched pair for the selective deposition of HfO₂: Hf(NMe₂)₄, with hexyne as the inhibitor, on W(110) and on TiO₂", "precursor": "Hf(NMe₂)₄ [tetrakis(dimethylamido)hafnium]", "inhibitor": "hexyne [3-hexyne]", "co-reactant": "H₂O [water]", "series": ["Selective deposition: Hf(NMe₂)₄ [tetrakis(dimethylamido)hafnium], after each inhibitor, on two surfaces. The first is bare W(110), and the second is amorphous TiO₂ with 4.1 OH per nm²", "Selective deposition: Hf(NMe₂)₄ [tetrakis(dimethylamido)hafnium], after hexyne [3-hexyne], on two surfaces. The first is bare W(110), and the second is each member in turn"], "method": "Plane-wave PAW DFT, on periodic slabs. Learned potentials quenched any glass and proposed the poses and paths, and r²SCAN+rVV10 refined the lowest, so it gives the structures, bond lengths and charges. The other functionals' energies are single points on those structures, with hybrids only where the slab has a gap. A lower pose or path may exist, and only a few sorts of first reaction were searched. On a layer those were up to three sorts at what is left of the surface, and one attack on the inhibitor.", "known_errors": "Such calculations failed our test of whether they predict a measured selectivity. A kinetic rule, which we fixed beforehand, turned their energies into a call of growth on one surface, on the other, or with no selectivity. It was right for 22 of 50 published cases (44%), where always saying “no selectivity” is right for 25. Of the 25 selective cases it got 6 and had 3 backwards, and it called 9 of the other 25 selective. Where all the functionals agreed it was right for 19 of 38. On 24 further cases it got 11, as does that same guess. This tests the slabs, the energies and that rule together, and says nothing of any one energy's accuracy. The simpler comparisons of rates that are given here weren't tested themselves, and neither they nor the methods' agreement should be read as a forecast of whether or where a film grows. Each surface is one small, ideal patch, which is taken to stay as it is. A rate is that of the most reactive site that was found, however scarce, so a face with few such sites can seem as reactive as one with many. Steps, grain boundaries, dirt, later reactions, the precursor's decomposition in the gas and the growth of nuclei are left out, so a ratio of first steps' rates isn't a film's selectivity. This method's transition states missed our check against measurements: r²SCAN+rVV10 put 18 of 19, mostly of small molecules on silicon and metals, lower against the gas than experiments do, and was off by 0.38 eV on average (76% of their mean size, or 3.7 decades in a rate at 250 °C), and rev-vdW-DF2 by 0.30 eV (59%). A second check judged r²SCAN+rVV10's mean errors by pass marks that we fixed beforehand. Its measurements are mostly of small molecules, and its desorptions mostly of weakly bound ones, near 200 K. The 55 free-energy barriers to desorption from metals were 22% off, mostly too high, which passes, but is no better than guessing one value for all (rev-vdW-DF2 was 30% off, mostly too low, and misses). Without Au and Ag r²SCAN+rVV10's error is 32%, which would miss. The 31 on bare oxides and graphite were 18% off, which passes (rev-vdW-DF2 was 29% off, and misses). The 20 prefactors of desorption were 1.5 decades off, mostly too high, which only just passes, but is no better than guessing one value for all. The 16 free-energy barriers to a first reaction on metals were 26% off, mostly too low, which misses (rev-vdW-DF2 was 26% off, mostly too low, and misses). The 14 free-energy barriers to a layer's decomposition on metals were 51% off, mostly too high, which misses, and is no better than guessing one value for all (rev-vdW-DF2 was 50% off, and misses). The worst was four times too high, in a perfect layer that left its fragments no free site, and 3 more layers gave no value. The 10 chances that a precursor reacts at a collision were 4.2 decades off, too high in 8, which misses, and is no better than guessing one value for all (rev-vdW-DF2 was 4.0 decades off, too high in 8, and misses). About half of those references are our estimates from the dose that saturates a face, whereas the calculation is for its best site. The 12 chances that H₂ or CH₄ reacts at a collision with a metal were 1.6 decades off, too high in 12, which passes (rev-vdW-DF2 was 1.0 decades off, too high in 10, and passes). The 43 full layers' densities were 27% off, which misses. On metals the outcome was right for 42 of 43 molecules that react on heating, and 18 of 27 that leave whole, which misses. Another 5 of its slowest cases hadn't ended. No rate was checked for a precursor of Mo, Ru or Hf, on a native oxide, or for any precursor on a layer.", "definitions": "Energies are electronic ones, in eV, with no zero-point term. A binding energy, a top and a reaction energy count from the surface and the molecule apart, and are negative where they lie lower. A reaction's top is its highest saddle, or what stands in for one, and its products may lie higher still. Its barrier is that top above the whole molecule's bound state, as it's given. No barrier was searched between that state and the gas or a path's start, so the desorption barrier is taken as the binding's size. A reaction's values are those of the site where its path was followed, and its product may lie lower at another. A table of the fastest reaction's rates takes each method's own fastest at each temperature. But on a layer each reaction's way in from the gas was followed too, and gives the top where it's the harder step. A layer's loss counts from the intact layer, with any co-reactant apart. It's that of one of the better-held molecules, so a weaker one may go sooner, and the last ones later. A method that has no value for it is given r²SCAN+rVV10's in the fates. Those and the uptakes are a freshly dosed layer's, before any co-reactant. A star marks what is bound to the surface, and ·H a molecule or ligand that has taken up a hydrogen.", "rates": {"about": "Rates are by transition-state theory, from each named method's energies on r²SCAN+rVV10's structures, with a value for each temperature. The spread is the range of the methods' logarithms. rev-vdW-DF2 and optB88-vdW are close kin, so their agreement shows little. Gases are ideal, with their translation, rigid rotation, symmetry number and spin. Calculated vibrations are r²SCAN+rVV10's harmonic ones, of the whole molecule and of the surface's light atoms that it engages. A small imaginary one counts as real, and any under 50 cm⁻¹ is raised to that. Estimated vibrations come from a rule of ours, which turns a gas's rigid motions into soft vibrations and is fitted to calculated ones, so their prefactors are only typical ones. On 919 calculated states, most of them outside that fit, it misses the free energy's thermal part by 12% on average (about 13-fold in a rate at 280 °C), and by far more with bulky ligands, so it's shifted to match a like calculated state where there is one. For a bulky precursor that is bonded or reacting on an insulator's layer, that shift instead comes from fits of ours to how tightly its structure is held, made on about 4,000 calculated states. With each face left out in turn, they miss those states' thermal part by 5% on average (about threefold in a rate at 250 °C). They're less sure in the most crowded states, and at a top that is no saddle. On a conductor's layer the same fits are used, and are less sure, since they were made on insulators. They're corrected there by half of their mean miss on the clean face, for that precursor or else for others. Every site is taken to cover 0.2 nm², to match the calculated one, to ignore its neighbours and to trap each molecule that strikes it while it's empty. Desorption follows from that by detailed balance. “At once” marks a constant over kT/h, about 10¹³ s⁻¹, where this theory fails and no spread is given. A reaction's rate is how fast an unreacted site is converted for good, if that were its only reaction. A product can fall back until its by-product leaves, or until a further step uses it up, which is assumed to take a second. Only the time that a site spends unreacted is counted, so a rate can exceed that step's. A layer's group that leaves as a molecule counts as lost only once it's in the gas. An H atom that splits off an arriving molecule on a metal is assumed not to return. The rate includes the wait for a molecule, so it can't exceed the collisions, and methods that all reach that limit may still differ on the barrier. Tunnelling, other conformers and a weakly bound molecule's free gliding are left out, so the spread isn't the whole error. These are single steps on an ideal face, and not rates of growth.", "celsius": [150, 250, 350], "pressures_Pa": {"precursor": 10, "inhibitor": 100, "co-reactant": 100}}, "surfaces": {"W(110)": {"is": "bare W(110)", "work_function_eV": {"r²SCAN+rVV10": 4.99}}, "TiO₂": {"is": "amorphous TiO₂ with 4.1 OH per nm²", "note": "This is one patch of 1.5 nm² of one glass, whose sites differ from each other and from other patches'. It has a hollow about 5 Å deep.", "slab's_band_edges_from_the_vacuum_eV": {"r²SCAN+rVV10": {"highest_filled": -7.82, "lowest_empty": -4.6}, "HSE06-D3(BJ)": {"highest_filled": -8.55, "lowest_empty": -4.15}}}}, "precursor_on_the_clean_surfaces": {"W(110)": {"whole_molecule": {"shortest_distances_Å": {"its Hf to the face's W": 2.97, "its N to the face's W": 2.3}, "its_most_stretched_bond": "Hf–N, by 7%", "bader_charge_of_the_bound_molecule_e": -0.37, "binding_energy_eV": {"r²SCAN+rVV10": -4.02, "rev-vdW-DF2": -3.41, "optB88-vdW": -3.36, "spread": "0.66 eV (16%)"}, "vibrations": "calculated", "desorption": {"log10_prefactor_per_second_at_250_C": 23.8, "log10_rate_constant_per_second": {"r²SCAN+rVV10": [-23.7, -14.6, -8.5], "rev-vdW-DF2": [-16.6, -8.8, -3.6], "optB88-vdW": [-15.9, -8.3, -3.2], "spread": [7.8, 6.3, 5.3]}}}, "fastest_reaction_by_r²SCAN+rVV10_at_250_C": {"equation": "Hf(NMe₂)₄ → C₈H₂₃HfN₄* + H*, by C–H scission", "sort": "scission of one of its C–H bonds", "lengths_at_its_top_Å": {"C–H, parting": 1.48}, "bader_charge_of_the_gas's_atoms_at_its_end_e": -1.24, "vibrations": "calculated", "log10_prefactor_per_second_at_250_C": 13.2}, "other_reactions": [{"equation": "Hf(NMe₂)₄ → Hf(NMe₂)₃* + NMe₂*", "doubts": ["Some of these results are doubtful; see the notes after them."], "notes_on_the_results": {"doubts": ["At 250 °C its product mostly falls back.", "One of its bonds parts where no saddle was located, so its saddle is that of another stage."]}}]}, "TiO₂": {"cell": "1.46 nm², 117 atoms before the gas, 1×1 k-points and 540 eV", "whole_molecule": {"shortest_distances_Å": {"its Hf to the face's O": 2.23, "its N to the face's Ti": 2.18}, "its_most_stretched_bond": "Hf–N, by 9%", "bader_charge_of_the_bound_molecule_e": 0.35, "binding_energy_eV": {"r²SCAN+rVV10": -2.51, "rev-vdW-DF2": -2.01, "optB88-vdW": -2.36, "HSE06-D3(BJ)": -2.49, "spread": "0.50 eV (20%)"}, "vibrations": "calculated", "desorption": {"log10_prefactor_per_second_at_250_C": 24.6, "log10_rate_constant_per_second": {"r²SCAN+rVV10": [-3.0, 2.3, 5.8], "rev-vdW-DF2": [2.9, 7.0, 9.8], "optB88-vdW": [-1.3, 3.6, 7.0], "HSE06-D3(BJ)": [-2.9, 2.4, 5.9], "spread": [5.9, 4.7, 4.0]}}}, "fastest_reaction_by_r²SCAN+rVV10_at_250_C": {"equation": "O–H* + Hf(NMe₂)₄ → O–Hf(NMe₂)₃* + HNMe₂", "sort": "exchange of its NMe₂ with the face's O–H", "lengths_at_its_top_Å": {"O–H, parting": 1.0, "H–N, forming": 1.8, "Hf–O, forming": 2.43}, "reaction_energy_with_the_by_product_in_the_gas_eV": {"r²SCAN+rVV10": -1.97, "rev-vdW-DF2": -1.65, "optB88-vdW": -1.91, "HSE06-D3(BJ)": -2.11, "spread": "0.46 eV (23%)"}, "desorption_barrier_of_the_by_product_eV": {"r²SCAN+rVV10": 1.4, "rev-vdW-DF2": 1.25, "optB88-vdW": 1.41, "HSE06-D3(BJ)": 1.38, "spread": "0.16 eV (11%)"}, "vibrations": "calculated", "log10_prefactor_per_second_at_250_C": 14.7}, "other_reactions": [{"equation": "Hf(NMe₂)₄ → Hf(NMe₂)₃* + NMe₂*", "notes_on_the_results": {"doubts": ["At 250 °C its product mostly falls back."]}}]}}, "inhibitor_on_the_clean_surfaces": {"W(110)": {"whole_molecule": {"shortest_distances_Å": {"its C to the face's W": 2.14}, "its_most_stretched_bond": "C–C, by 18%", "bader_charge_of_the_bound_molecule_e": -1.23, "binding_energy_eV": {"r²SCAN+rVV10": -5.03, "rev-vdW-DF2": -4.49, "optB88-vdW": -4.3, "spread": "0.73 eV (15%)"}, "vibrations": "calculated", "desorption": {"log10_prefactor_per_second_at_250_C": 19.1, "log10_rate_constant_per_second": {"r²SCAN+rVV10": [-40.7, -29.2, -21.5], "rev-vdW-DF2": [-34.2, -24.0, -17.1], "optB88-vdW": [-31.9, -22.2, -15.6], "spread": [8.8, 7.0, 5.9]}}}, "fastest_reaction_by_r²SCAN+rVV10_at_250_C": {"equation": "hexyne → C₆H₉* + H*, by C–H scission", "doubts": ["Some of these results are doubtful; see the notes after them."], "sort": "scission of one of its C–H bonds", "lengths_at_its_top_Å": {"C–H, parting": 1.64}, "bader_charge_of_the_gas's_atoms_at_its_end_e": -1.89, "vibrations": "calculated", "log10_prefactor_per_second_at_250_C": 13.4, "notes_on_the_results": {"doubts": ["By r²SCAN+rVV10 at 250 °C its H could return within a second, so its rate holds only if that H is carried off.", "Its reaction energy is that of a lower form of the product, to which no way was calculated."]}}}}, "inhibitor_layers": {"W(110)": {"form": "a layer of C₆H₉ from hexyne, held by C–W bonds (hexyne → C₆H₉* + ½ H₂)", "molecules_in_the_cell": 5, "molecules_per_nm2": 3.4, "height_Å": 4.8, "bonds_to_the_face": {"C–W": {"for_each_molecule": 7.0, "mean_Å": 2.26}}, "share_of_the_face_hidden_from_above": 0.96, "widest_opening_from_above_Å": 1.0, "widest_opening_with_one_missing_Å": 3.5, "energy_of_adding_the_first_eV": {"r²SCAN+rVV10": -4.07, "rev-vdW-DF2": -3.72, "optB88-vdW": -3.58, "spread": "0.49 eV (12%)"}, "loss_by_H₂O": {"equation": "C₆H₉* + H₂O → hexyne + OH*", "doubts": ["Some of these results are doubtful; see the notes after them."], "note": "In r²SCAN+rVV10 its top is crossed far faster than this, and the rate is set by the escape of what leaves.", "reaction_energy_with_the_by_product_adsorbed_eV": {"rev-vdW-DF2": -1.01, "optB88-vdW": -1.09}, "reaction_energy_with_the_by_product_in_the_gas_eV": {"r²SCAN+rVV10": 2.38, "rev-vdW-DF2": 2.11, "optB88-vdW": 1.95, "spread": "0.43 eV (18%)"}, "vibrations": "calculated", "log10_rate_per_molecule_per_second": {"rev-vdW-DF2": [-16.5, -11.5, -8.2], "optB88-vdW": [-15.2, -10.1, -7.0]}, "notes_on_the_results": {"doubts": ["The layer is crowded, in that its weakest molecule gains 1.1 eV less than a lone one in r²SCAN+rVV10. Any one molecule's loss can relieve that, so a fast loss may only thin the layer."]}}}, "TiO₂": {"form": "a layer of C₆H₁₁ from hexyne, held by C–O bonds, in place of some of the face's H (hexyne + H* → C₆H₁₁*)", "molecules_in_the_cell": 4, "molecules_per_nm2": 2.7, "height_Å": 3.6, "bonds_to_the_face": {"C–O": {"for_each_molecule": 1.0, "mean_Å": 1.36}, "C–Ti": {"for_each_molecule": 0.5, "mean_Å": 2.56}}, "share_of_the_face_hidden_from_above": 0.89, "widest_opening_from_above_Å": 1.6, "widest_opening_with_one_missing_Å": 5.2, "face's_protons_left_in_the_cell": {"O–H": 2}, "energy_of_adding_the_first_eV": {"r²SCAN+rVV10": -1.95, "rev-vdW-DF2": -1.87, "optB88-vdW": -2.06, "HSE06-D3(BJ)": -2.12, "ωB97M-V": -1.82, "spread": "0.30 eV (15%)"}, "loss_by_heat": {"equation": "C₆H₁₁O* + H* → C₆H₁₂O", "doubts": ["The C₆H₁₂O that leaves is the enol. The ketone wasn't searched, and may leave sooner.", "Some of these results are doubtful; see the notes after them."], "note": "In r²SCAN+rVV10 its top is crossed far faster than this, and the rate is set by the escape of what leaves.", "reaction_energy_with_the_by_product_adsorbed_eV": {"r²SCAN+rVV10": 0.69, "rev-vdW-DF2": 0.69, "optB88-vdW": 0.66, "HSE06-D3(BJ)": 0.75, "ωB97M-V": 0.62, "spread": "0.13 eV (19%)"}, "reaction_energy_with_the_by_product_in_the_gas_eV": {"r²SCAN+rVV10": 2.08, "rev-vdW-DF2": 1.93, "optB88-vdW": 2.29, "HSE06-D3(BJ)": 2.23, "ωB97M-V": 2.22, "spread": "0.36 eV (17%)"}, "vibrations": "calculated", "log10_rate_per_molecule_per_second": {"r²SCAN+rVV10": [-4.7, -0.1, 3.0], "rev-vdW-DF2": [-3.0, 1.3, 4.1], "optB88-vdW": [-7.2, -2.2, 1.2], "HSE06-D3(BJ)": [-6.5, -1.6, 1.7], "ωB97M-V": [-6.3, -1.5, 1.8], "spread": [4.2, 3.5, 2.9]}, "notes_on_the_results": {"doubts": ["The step C₆H₁₁O* + H* → C₆H₁₂O uses up a cell's 2 remaining acidic H, so by itself it can take at most 2 of its 4 molecules, and only thins the layer.", "The layer is crowded, in that its weakest molecule gains 0.5 eV less than a lone one in r²SCAN+rVV10. Any one molecule's loss can relieve that, so a fast loss may only thin the layer."]}}, "loss_by_H₂O": {"equation": "C₆H₁₁O* + H₂O → C₆H₁₂O + OH*", "doubts": ["The C₆H₁₂O that leaves is the enol. The ketone wasn't searched, and may leave sooner.", "Some of these results are doubtful; see the notes after them."], "reaction_energy_with_the_by_product_in_the_gas_eV": {"r²SCAN+rVV10": 0.43, "rev-vdW-DF2": 0.45, "optB88-vdW": 0.7, "HSE06-D3(BJ)": 0.56, "ωB97M-V": 0.49, "spread": "0.27 eV (63%)"}, "vibrations": "calculated", "log10_rate_per_molecule_per_second": {"r²SCAN+rVV10": [1.3, 1.3, 1.4], "rev-vdW-DF2": [-0.4, -0.1, 0.2], "optB88-vdW": [-1.1, 0.1, 0.4], "HSE06-D3(BJ)": [-0.9, -0.4, -0.1], "ωB97M-V": [-0.1, 0.2, 0.4], "spread": [2.4, 1.7, 1.5]}, "notes_on_the_results": {"doubts": ["The layer is crowded, in that its weakest molecule gains 0.5 eV less than a lone one in r²SCAN+rVV10. Any one molecule's loss can relieve that, so a fast loss may only thin the layer."]}}}}, "precursor_on_a_full_layer": {"W(110)": {"cell": "1.48 nm², with 159 atoms in the slab and its layer, 2×2 k-points and a cutoff of 510 eV", "not_searched": ["No attack on the inhibitor was searched, since none of the usual sorts suits it and this precursor."], "whole_molecule": {"shortest_distances_Å": {"its H to an inhibitor's H": 2.26}, "height_of_its_Hf_above_the_undisturbed_layer's_highest_heavy_atom_Å": 3.5, "bader_charge_of_the_bound_molecule_e": 0.02, "binding_energy_eV": {"r²SCAN+rVV10": -0.74, "rev-vdW-DF2": -0.62, "optB88-vdW": -0.92, "spread": "0.30 eV (41%)"}, "vibrations": "estimated", "desorption": {"log10_rate_constant_per_second": {"r²SCAN+rVV10": [11.6, "at once", "at once"], "rev-vdW-DF2": ["at once", "at once", "at once"], "optB88-vdW": [9.5, 11.4, 12.6]}}}, "fastest_reaction_by_r²SCAN+rVV10_at_250_C": {"equation": "Hf(NMe₂)₄ → C₈H₂₃HfN₄* + H*, by C–H scission", "doubts": ["Some of these results are doubtful; see the notes after them."], "sort": "scission of one of its C–H bonds", "lengths_at_its_top_Å": {"C–H, parting": 1.83}, "reaction_energy_eV": {"r²SCAN+rVV10": 0.12, "rev-vdW-DF2": 0.27, "optB88-vdW": 0.02, "spread": "0.25 eV (208%)"}, "vibrations": "estimated", "log10_prefactor_per_second_at_250_C": 11.0, "notes_on_the_results": {"doubts": ["By r²SCAN+rVV10 at 250 °C its H could return within a second, so its rate holds only if that H is carried off.", "Its saddle wasn't followed down to the reactants and the products.", "Its product has a HfC₈H₂₃N₄ with no bond to the face or the layer. Whether that would stay wasn't calculated."]}}}, "TiO₂": {"note": "These take the layer as given, though r²SCAN+rVV10 doesn't show it to stay at 250 or 350 °C.", "cell": "1.46 nm², with 181 atoms in the slab and its layer, 1×1 k-points and a cutoff of 540 eV", "not_searched": ["The clean face's reaction Hf(NMe₂)₄ → Hf(NMe₂)₃* + NMe₂* wasn't searched here."], "whole_molecule": {"shortest_distances_Å": {"its H to the face's Ti": 3.03}, "height_of_its_Hf_above_the_undisturbed_layer's_highest_heavy_atom_Å": 1.1, "bader_charge_of_the_bound_molecule_e": 0.03, "binding_energy_eV": {"r²SCAN+rVV10": -0.68, "rev-vdW-DF2": -0.53, "optB88-vdW": -0.94, "HSE06-D3(BJ)": -0.68, "spread": "0.41 eV (60%)"}, "vibrations": "estimated", "desorption": {"log10_rate_constant_per_second": {"r²SCAN+rVV10": [12.4, "at once", "at once"], "rev-vdW-DF2": ["at once", "at once", "at once"], "optB88-vdW": [9.2, 11.1, 12.4], "HSE06-D3(BJ)": [12.3, "at once", "at once"]}}}, "fastest_reaction_by_r²SCAN+rVV10_at_250_C": {"equation": "O–H* + Hf(NMe₂)₄ → O–Hf(NMe₂)₃* + HNMe₂", "doubts": ["Some of these results are doubtful; see the notes after them."], "sort": "exchange of its NMe₂ with the face's O–H", "lengths_at_its_top_Å": {"O–H, parting": 1.16, "H–N, forming": 1.45, "Hf–O, forming": 3.28}, "reaction_energy_with_the_by_product_in_the_gas_eV": {"r²SCAN+rVV10": -0.49, "rev-vdW-DF2": -0.22, "optB88-vdW": -0.61, "HSE06-D3(BJ)": -0.35, "spread": "0.39 eV (80%)"}, "vibrations": "calculated and estimated", "log10_prefactor_per_second_at_250_C": 8.7, "notes_on_the_results": {"doubts": ["Its saddle wasn't followed down to the reactants and the products.", "In the learned potential its products didn't keep the equation's bonds while they lay together on the surface, so only their energy apart is given.", "Other bonds changed too, or an inhibitor was pushed up, and the energies include that."]}}, "other_reactions": [{"equation": "O–[C₆H₁₁]* + Hf(NMe₂)₄ → O–Hf(NMe₂)₃* + [C₆H₁₁]NMe₂, where the inhibitor's group is in square brackets", "doubts": ["Some of these results are doubtful; see the notes after them."], "r²SCAN+rVV10": {"reaction_energy_with_the_by_product_in_the_gas_eV": -1.26}, "notes_on_the_results": {"doubts": ["Other bonds changed too, or an inhibitor was pushed up, and the energies include that."]}}]}}, "precursor_on_a_layer_with_one_molecule_missing": {"W(110)": {"cell": "1.48 nm², with 144 atoms in the slab and its layer, 2×2 k-points and a cutoff of 510 eV", "not_searched": ["No attack on the inhibitor was searched, since none of the usual sorts suits it and this precursor."], "whole_molecule": {"shortest_distances_Å": {"its H to the face's W": 3.13}, "height_of_its_Hf_above_the_undisturbed_layer's_highest_heavy_atom_Å": 2.3, "bader_charge_of_the_bound_molecule_e": 0.0, "binding_energy_eV": {"r²SCAN+rVV10": -0.89, "rev-vdW-DF2": -0.73, "optB88-vdW": -1.06, "spread": "0.33 eV (37%)"}, "vibrations": "estimated", "desorption": {"log10_prefactor_per_second_at_250_C": 19.1, "log10_rate_constant_per_second": {"r²SCAN+rVV10": [9.9, 11.6, 12.8], "rev-vdW-DF2": [11.8, "at once", "at once"], "optB88-vdW": [7.8, 10.0, 11.4], "spread": [4.0, null, null]}}}, "fastest_reaction_by_r²SCAN+rVV10_at_250_C": {"equation": "Hf(NMe₂)₄ → C₈H₂₃HfN₄* + H*, by C–H scission", "doubts": ["Some of these results are doubtful; see the notes after them."], "sort": "scission of one of its C–H bonds", "lengths_at_its_top_Å": {"C–H, parting": 1.57}, "vibrations": "estimated", "log10_prefactor_per_second_at_250_C": 11.3, "notes_on_the_results": {"doubts": ["By r²SCAN+rVV10 at 250 °C its H could return within a second, so its rate holds only if that H is carried off."]}}, "other_reactions": [{"equation": "Hf(NMe₂)₄ → Hf(NMe₂)₃* + NMe₂*", "notes_on_the_results": {"doubts": ["At 250 °C its product mostly falls back."]}}]}, "TiO₂": {"note": "These take the layer as given, though r²SCAN+rVV10 doesn't show it to stay at 250 or 350 °C.", "cell": "1.46 nm², with 165 atoms in the slab and its layer, 1×1 k-points and a cutoff of 540 eV", "doubts": ["Some of these results are doubtful; see the notes after them."], "not_searched": ["The clean face's reaction Hf(NMe₂)₄ → Hf(NMe₂)₃* + NMe₂* wasn't searched here."], "whole_molecule": {"shortest_distances_Å": {"its H to the face's Ti": 2.84}, "height_of_its_Hf_above_the_undisturbed_layer's_highest_heavy_atom_Å": 0.6, "bader_charge_of_the_bound_molecule_e": 0.03, "binding_energy_eV": {"r²SCAN+rVV10": -0.89, "rev-vdW-DF2": -0.7, "optB88-vdW": -1.13, "HSE06-D3(BJ)": -0.93, "spread": "0.43 eV (48%)"}, "vibrations": "estimated", "desorption": {"log10_prefactor_per_second_at_250_C": 19.1, "log10_rate_constant_per_second": {"r²SCAN+rVV10": [9.8, 11.6, 12.8], "rev-vdW-DF2": [12.1, "at once", "at once"], "optB88-vdW": [7.0, 9.3, 10.9], "HSE06-D3(BJ)": [9.3, 11.2, 12.5], "spread": [5.1, null, null]}}}, "other_reactions": [{"equation": "O–[C₆H₁₁]* + Hf(NMe₂)₄ → O–Hf(NMe₂)₃* + [C₆H₁₁]NMe₂, where the inhibitor's group is in square brackets", "doubts": ["Some of these results are doubtful; see the notes after them."], "r²SCAN+rVV10": {"reaction_energy_with_the_by_product_in_the_gas_eV": -1.5}, "notes_on_the_results": {"doubts": ["Other bonds changed too, or an inhibitor was pushed up, and the energies include that."]}}], "notes_on_the_results": {"doubts": ["The whole precursor also has a lower state between the inhibitors. The rates don't wait in it, and so may be too high where it's cool."]}}}, "comparison": {"about": "These are calculated steps on ideal slabs, and no forecast of whether or where a film grows, even where the methods agree. A rule that we built on such steps called 22 of 50 published cases of selective deposition rightly (44%), where always saying “no selectivity” gets 25. What follows comes from the same states as the rates above. The precursor's uptake is how often an empty site gains it for at least a second. Where the bound molecule stays that long, every collision is assumed to count, less any that a calculated saddle before that state turns back. Otherwise it's the collisions times the chance of its likeliest reaction that leaves its central atom there. It has a range where a product can fall back or carry that atom off, or where the whole molecule, if it ignored its neighbours, would fill most sites but leaves within a second, as the further step that uses that state up takes a second or no time. Where r²SCAN+rVV10 has a by-product leave within that second, its calculated exit is the further step, and gives no range. By our own criterion the inhibitor stays where a lone molecule takes the layer's form within 100 s at 100 Pa, and then can't return to the gas within a second. A form that loses an H to a metal, or an acidic one to a bare metallic nitride's N or a metal's adsorbed O (whose hop to the metal is assumed), stays instead unless it's over 0.2 eV uphill in free energy, with that H adsorbed or gone as H₂ at 0.1 Pa, and always where we lack the H's energy. The layer is then taken to be complete, unless heat removes one of its molecules, or takes one over the top of a scission on a metal (other than a β hydrogen's), within a second, which may only thin it, and the precursor then has no rate. Nor has it where a form that wouldn't last crosses such a top, or loses one of two fragments other than H, sooner than it returns to the gas. Otherwise, where no form stays the surface is taken to be clean, though a few molecules may still break there, and where only another form does, whose layer wasn't calculated, the precursor has no rate. A layer is full by our own cut-off on what a further molecule gains, and a missing molecule's site is as it was before the inhibitor came. Further bonds, cross-links and reactions of a molecule's leftover ligands are left out, and only a few sorts of loss were searched. A form that has given off a by-product is assumed not to return, though on a hydroxylated oxide it might, by taking a neighbouring OH's proton.", "the_inhibitor's_fate": {"W(110)": {"note": "These leave out its decomposition, which has no calculated rate.", "r²SCAN+rVV10": ["stays unless it decomposes", "stays unless it decomposes", "stays unless it decomposes"], "rev-vdW-DF2": ["stays unless it decomposes", "stays unless it decomposes", "stays unless it decomposes"], "optB88-vdW": ["stays unless it decomposes", "stays unless it decomposes", "stays unless it decomposes"]}, "TiO₂": {"r²SCAN+rVV10": ["stays", "has no known fate (its layer's energies and a lone molecule's disagree)", "has no known fate (its layer's energies and a lone molecule's disagree)"], "rev-vdW-DF2": ["has no known fate (its layer's energies and a lone molecule's disagree)", "has no known fate (its layer's energies and a lone molecule's disagree)", "has no known fate (its layer's energies and a lone molecule's disagree)"], "optB88-vdW": ["has no known fate (its layer's energies and a lone molecule's disagree)", "has no known fate (its layer's energies and a lone molecule's disagree)", "has no known fate (its layer's energies and a lone molecule's disagree)"], "HSE06-D3(BJ)": ["stays", "stays", "has no known fate (its layer's energies and a lone molecule's disagree)"], "ωB97M-V": ["reacts too slowly to stay", "doesn't stay by the paths that were found", "doesn't stay by the paths that were found"]}}, "log10_of_the_precursor's_uptake_on_W(110)_over_that_on_TiO₂": {"without the inhibitor": {"r²SCAN+rVV10": [0.0, 0.0, 0.0], "rev-vdW-DF2": [0.0, 0.0, 0.0], "optB88-vdW": [0.0, 0.0, 0.0], "spread": [0.0, 0.0, 0.0]}}, "at_250_C": {"the inhibitor": "By r²SCAN+rVV10, on W(110) the inhibitor stays unless it decomposes, and on TiO₂ it has no known fate (its layer's energies and a lone molecule's disagree). On W(110) no rate is given for the layer's loss by heat. By HSE06-D3(BJ), on TiO₂ it stays. By ωB97M-V, on TiO₂ it doesn't stay by the paths that were found.", "without the inhibitor": "By r²SCAN+rVV10, on W(110) the precursor binds by 4.0 eV and stays, and is assumed to be taken up at every collision, which is an upper limit, as any barrier on its way in is left out. On TiO₂ the precursor is taken up by reacting (O–H* + Hf(NMe₂)₄ → O–Hf(NMe₂)₃* + HNMe₂), at about 10^4 s⁻¹. Its calculated uptake is within tenfold on the two by all 3 methods. It's over 1 s⁻¹ on both by all 3 methods."}}}